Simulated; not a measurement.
{"formula": "ZrTi2Rh", "space_group": "P4/mmm", "property": "relaxed structure and formation energy", "method": {"name": "r²SCAN", "program": "dft", "known_error": "On alloys and other crystals with few anions or none in our tests, it missed measured formation enthalpies by 0.05 eV per atom and volumes by 1.5% on average. Its competing phases and elements may have used any of our builds. Put on one zero, their energies agreed within 0.13 meV per atom in nine of ten, but about one magnetic run in fifty ended in another state."}, "notes": ["A learned potential took the relaxation's first steps, and DFT finished it. No distortion of lower symmetry was looked for, except any that an order of spins or orbitals brings, so the crystal may be unstable against one.", "The hull is built from a list of measured and predicted phases of these elements, in the same method. Most of those were relaxed by a learned potential and then loosely by DFT, which in a few left the potential's cell as it was.", "In our tests the cohesive energies of 22 transition metals missed by 0.4 eV per atom on average, and a compound carries its elements' errors in proportion.", "The states at the Fermi level are averaged over about 0.1 eV.", "The formation energy is relative to ω-Zr (lower in r²SCAN than its usual form), ω-Ti (lower in r²SCAN than its usual form) and fcc Rh.", "Our list of phases has no other structure of this formula, so none was compared."], "structure": {"cell": {"a": 3.122, "c": 7.06}, "sites": [["Zr", "1a", 0, 0, 0], ["Ti", "2h", 0.5, 0.5, 0.284], ["Rh", "1b", 0, 0, 0.5]], "relaxed_in": "r²SCAN", "before_relaxation": {"source": "a calculated one from the Alexandria database", "space_group": "P4/mmm", "cell": {"a": 3.14, "c": 7.045}, "sites": [["Zr", "1a", 0, 0, 0], ["Ti", "2h", 0.5, 0.5, 0.2833], ["Rh", "1b", 0, 0, 0.5]]}}, "values": {"formation_energy_eV_per_atom": -0.412, "energy_above_hull_meV_per_atom": 106, "cohesive_energy_eV_per_atom": 5.54, "band_gap_eV": 0.0, "states_at_fermi_level_per_eV_per_atom": 1.04, "unenhanced_sommerfeld_coefficient_mJ_per_K2_per_mol_of_atoms": 2.45, "density_g_per_cm3": 6.99, "volume_Å3_per_atom": 17.2, "magnetic_order": "none", "dimensions_of_bonding": 3, "is_polar": false, "nearest_neighbours_Å": {"Ti–Rh": 2.68, "Zr–Ti": 2.98}, "neighbours": {"Zr": "8 Ti at 2.98 Å and 4 Zr at 3.12 Å", "Ti": "4 Rh at 2.68 Å, 4 Zr at 2.98 Å and 5 Ti (1 at 3.05 and 4 at 3.12 Å)", "Rh": "8 Ti at 2.68 Å and 4 Rh at 3.12 Å"}, "shortest_distances_of_other_pairs_Å": {"Zr–Rh": 3.53}, "lowest_mixture_of_other_formulas": [{"formula": "Zr2Ti3Rh", "space_group": "R-3m", "share_of_atoms": 0.5, "formation_energy_eV_per_atom": -0.369, "structure_is_by_analogy": true}, {"formula": "Ti2Rh", "space_group": "I4/mmm", "share_of_atoms": 0.25, "formation_energy_eV_per_atom": -0.667, "structure_is_from": "the Materials Project"}, {"formula": "ZrTiRh", "space_group": "Imma", "share_of_atoms": 0.25, "formation_energy_eV_per_atom": -0.668, "structure_is_from": "Alexandria"}], "energy_above_that_mixture_meV_per_atom": 106}, "notes_on_the_results": {"notes": ["No lower state came from starting with parallel or opposed spins."]}, "run_times": {"relaxation_and_ground_state": ["The learned potential PET-MAD, first guess at the structure, which DFT may not use (4 atoms): 9 s on 4 vCPUs (AMD EPYC).", "r²SCAN single point, 17 runs: from 3 s (4 atoms, 486 k-points, light settings) to 8 s (8 atoms, 256 k-points, spin-polarised, light settings) on 4 vCPUs (AMD EPYC), summing to 95 s.", "r²SCAN relaxation (4 atoms, 576 k-points, 5 steps): 5 s on 4 vCPUs (AMD EPYC).", "r²SCAN relaxation (4 atoms, 3,072 k-points, 5 steps): 12 s on 16 vCPUs (Intel Xeon).", "r²SCAN single point with band energies (4 atoms, 648 k-points, bands at 286 k-points): 5 s on 4 vCPUs (AMD EPYC).", "Together these used 11 vCPU-minutes."]}}